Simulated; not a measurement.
{"formula": "La4MnOS6", "space_group": "P6_3mc", "property": "phonon spectrum", "method": {"name": "harmonic phonons by finite displacements in r²SCAN", "program": "The DFT code for the forces and phonopy 4.13 for the interpolation, with our own scripts for the force constants and sums", "known_error": "In our tests of r²SCAN on magnetic insulators, mostly with a U, the highest optical frequency at Γ, without any longitudinal shift, was typically 1% from the measured one and at worst 35% (17 crystals), and the entropy, which lacks the spins' part, up to 22% too low (4)."}, "notes": ["The force constants are from frozen waves at 4 distinct wavevectors, on a superlattice that is at least 13 Å across.", "The LO–TO splitting is from Born charges and ε∞ found by perturbation theory with PBEsol+U, on the crystal as relaxed in PBEsol+U, with a U of 3.9 eV on Mn, so the longitudinal modes and the highest frequency are less sure than the rest.", "The optical frequencies at Γ are without the shift of the longitudinal modes.", "The sums over the modes are given whether or not the crystal survives to each temperature, and leave out anharmonicity, thermal expansion and the spins' part.", "An instability between the calculated wavevectors could be missed, as could a weak one to a uniform strain.", "The Debye temperature is that of a Debye spectrum with the same mean frequency, and can lie far from the usual one, which rests on the sound waves.", "The dispersion's lines are in the reciprocal axes of the conventional cell, and run from Γ up to the wave that doubles the primitive cell. A point with * is interpolated, which is least sure for the lowest branches, and can make a real mode imaginary. At ζ = 0 the longitudinal modes have their shift for that direction.", "The remaining notes are on the crystal's structure and ground state.", "r²SCAN can choose the wrong magnetic order, or give one to a crystal that really has none."], "caution": "The crystal's structure or ground state is in some doubt; see the notes after the results.", "values": {"has_imaginary_modes": false, "highest_frequency_cm-1": 401, "optical_frequencies_at_gamma_cm-1": [31, 31, 57, 68, 68, 72, 72, 72, 75, 79, 85, 85, 91, 91, 94, 94, 104, 104, 124, 131, 131, 147, 147, 147, 147, 147, 162, 162, 169, 176, 176, 179, 181, 184, 184, 187, 187, 187, 196, 196, 198, 198, 200, 219, 219, 219, 225, 225, 231, 237, 237, 244, 245, 248, 248, 256, 268, 268, 270, 273, 277, 277, 280, 357, 363, 374, 374, 377, 377], "highest_longitudinal_frequency_at_gamma_cm-1": 396, "frequencies_at_zone_boundary_cm-1": {"L": [21, 21, 32, 32, 59, 59, 71, 71, 71, 71, 86, 86, 91, 91, 96, 96, 104, 104, 105, 105, 110, 110, 122, 122, 130, 130, 141, 141, 163, 163, 164, 164, 175, 175, 182, 182, 189, 189, 191, 191, 195, 195, 196, 196, 206, 206, 215, 215, 220, 220, 228, 228, 234, 234, 236, 236, 251, 251, 261, 261, 268, 268, 273, 273, 301, 301, 371, 371, 375, 375, 388, 388], "M": [23, 32, 37, 38, 53, 55, 58, 60, 65, 69, 71, 81, 82, 85, 95, 96, 97, 97, 102, 102, 108, 111, 124, 130, 140, 145, 147, 150, 161, 165, 167, 168, 168, 170, 179, 181, 181, 184, 188, 188, 190, 192, 199, 202, 210, 214, 216, 219, 220, 224, 228, 233, 233, 237, 238, 248, 253, 255, 258, 266, 268, 269, 273, 273, 295, 304, 359, 361, 369, 376, 384, 401], "A": [31, 31, 31, 31, 58, 58, 58, 58, 65, 65, 86, 86, 86, 86, 93, 93, 102, 102, 102, 102, 106, 106, 119, 119, 137, 137, 137, 137, 166, 166, 166, 166, 173, 173, 186, 186, 186, 186, 188, 188, 202, 202, 202, 202, 205, 205, 220, 220, 223, 223, 223, 223, 237, 237, 237, 237, 251, 251, 266, 266, 273, 273, 273, 273, 290, 290, 373, 373, 373, 373, 385, 385]}, "dispersion_cm-1": {"(ζ, 0, 0)": {"ζ = 0": [0, 0, 0, 31, 31, 57, 68, 71, 72, 72, 72, 75, 79, 85, 85, 91, 91, 94, 94, 104, 104, 124, 131, 131, 147, 147, 147, 147, 156, 162, 162, 169, 176, 176, 179, 181, 184, 187, 187, 187, 196, 196, 198, 198, 200, 219, 219, 219, 225, 225, 231, 233, 237, 241, 244, 245, 248, 256, 258, 268, 268, 270, 273, 277, 280, 304, 357, 363, 374, 377, 377, 396], "ζ = 1/4*": [20, 22, 33, 35, 47, 53, 58, 61, 69, 69, 77, 78, 82, 84, 87, 89, 91, 98, 100, 103, 106, 118, 128, 138, 144, 144, 146, 147, 160, 162, 163, 169, 173, 177, 178, 181, 181, 184, 187, 188, 192, 193, 197, 199, 210, 217, 217, 218, 223, 226, 227, 235, 235, 239, 241, 248, 253, 254, 256, 261, 269, 273, 273, 275, 287, 305, 358, 362, 370, 376, 382, 399], "ζ = 1/2": [23, 32, 37, 38, 53, 55, 58, 60, 65, 69, 71, 81, 82, 85, 95, 96, 97, 97, 102, 102, 108, 111, 124, 130, 140, 145, 147, 150, 161, 165, 167, 168, 168, 170, 179, 181, 181, 184, 188, 188, 190, 192, 199, 202, 210, 214, 216, 219, 220, 224, 228, 233, 233, 237, 238, 248, 253, 255, 258, 266, 268, 269, 273, 273, 295, 304, 359, 361, 369, 376, 384, 401]}, "(ζ, ζ, 0)": {"ζ = 0": [0, 0, 0, 31, 31, 57, 68, 71, 72, 72, 72, 75, 79, 85, 85, 91, 91, 94, 94, 104, 104, 124, 131, 131, 147, 147, 147, 147, 156, 162, 162, 169, 176, 176, 179, 181, 184, 187, 187, 187, 196, 196, 198, 198, 200, 219, 219, 219, 225, 225, 231, 233, 237, 241, 244, 245, 248, 256, 258, 268, 268, 270, 273, 277, 280, 304, 357, 363, 374, 377, 377, 396], "ζ = 1/3*": [30, 35, 35, 46, 52, 52, 54, 54, 65, 75, 76, 76, 85, 91, 91, 96, 99, 101, 101, 103, 103, 109, 127, 127, 136, 147, 147, 154, 163, 163, 165, 166, 166, 173, 173, 184, 184, 184, 186, 190, 190, 191, 200, 200, 211, 214, 214, 219, 219, 228, 228, 229, 232, 237, 242, 242, 253, 254, 264, 264, 266, 271, 271, 273, 301, 301, 360, 360, 365, 383, 383, 399], "ζ = 1/2": [23, 32, 37, 38, 53, 55, 58, 60, 65, 69, 71, 81, 82, 85, 95, 96, 97, 97, 102, 102, 108, 111, 124, 130, 140, 145, 147, 150, 161, 165, 167, 168, 168, 170, 179, 181, 181, 184, 188, 188, 190, 192, 199, 202, 210, 214, 216, 219, 220, 224, 228, 233, 233, 237, 238, 248, 253, 255, 258, 266, 268, 269, 273, 273, 295, 304, 359, 361, 369, 376, 384, 401]}, "(0, 0, ζ)": {"ζ = 0": [0, 0, 0, 31, 31, 57, 68, 68, 72, 72, 72, 75, 80, 85, 85, 91, 91, 94, 94, 104, 104, 124, 131, 131, 147, 147, 147, 147, 147, 162, 169, 176, 176, 179, 180, 181, 184, 184, 187, 187, 196, 196, 198, 198, 199, 219, 219, 219, 225, 225, 229, 237, 237, 244, 245, 248, 248, 256, 266, 268, 268, 270, 277, 277, 277, 280, 363, 374, 374, 377, 377, 390], "ζ = 1/4*": [25, 25, 30, 30, 56, 56, 59, 59, 70, 70, 70, 80, 86, 86, 88, 88, 88, 99, 99, 103, 103, 117, 135, 135, 135, 139, 139, 149, 157, 157, 170, 173, 173, 177, 182, 183, 184, 184, 190, 190, 198, 198, 199, 199, 203, 216, 216, 216, 222, 229, 229, 231, 233, 233, 246, 246, 247, 255, 265, 269, 270, 270, 276, 276, 280, 290, 372, 373, 373, 375, 375, 390], "ζ = 1/2": [31, 31, 31, 31, 58, 58, 58, 58, 65, 65, 86, 86, 86, 86, 93, 93, 102, 102, 102, 102, 106, 106, 119, 119, 137, 137, 137, 137, 166, 166, 166, 166, 173, 173, 186, 186, 186, 186, 188, 188, 202, 202, 202, 202, 205, 205, 220, 220, 223, 223, 223, 223, 237, 237, 237, 237, 251, 251, 266, 266, 273, 273, 273, 273, 290, 290, 373, 373, 373, 373, 385, 385]}}, "density_of_states": {"bin_width_cm-1": 25, "percent_of_modes": [1, 4, 8, 11, 6, 7, 8, 14, 9, 8, 11, 2, 1, 0, 4, 4, 0]}, "mean_frequency_cm-1": 181, "mean_frequency_by_element_cm-1": {"La": 110, "Mn": 130, "O": 350, "S": 208}, "debye_temperature_of_the_mean_frequency_K": 347, "widest_gap_cm-1": 52, "branch_groups": [{"branches": 66, "range_cm-1": [0, 305], "kinetic_energy_percent": {"S": 53, "La": 36}}, {"branches": 6, "range_cm-1": [357, 401], "kinetic_energy_percent": {"O": 85, "S": 13}}], "zero_point_energy_meV_per_atom": 33.6, "vibrational_free_energy_meV_per_atom": {"50 K": 33, "100 K": 29, "200 K": 9, "298 K": -20, "600 K": -154, "1000 K": -391}, "vibrational_entropy_J_per_K_mol_atoms": {"50 K": 4.4, "100 K": 11.9, "200 K": 24.6, "298 K": 33.5, "600 K": 50.2, "1000 K": 62.8}, "isochoric_heat_capacity_J_per_K_mol_atoms": {"50 K": 7.1, "100 K": 14.9, "200 K": 21.2, "298 K": 23.1, "600 K": 24.5, "1000 K": 24.8}, "isochoric_specific_heat_at_298_K_J_per_g_K": 0.339, "mean_on_site_force_constant_N_per_m": {"La": 130, "Mn": 67, "O": 120, "S": 89}, "rms_displacement_along_one_axis_at_298_K_Å": {"La": 0.118, "Mn": 0.125, "O": 0.091, "S": 0.115}, "rms_displacement_along_one_axis_at_0_K_Å": {"La": 0.04, "Mn": 0.054, "O": 0.058, "S": 0.055}, "rms_displacement_by_axis_at_298_K_Å": {"La": {"c": 0.1, "perpendicular to c": 0.126}, "Mn": {"c": 0.123, "perpendicular to c": 0.126}, "O": {"c": 0.091, "perpendicular to c": 0.09}, "S": {"c": 0.11, "perpendicular to c": 0.117}}}, "structure": {"cell": {"a": 9.517, "c": 6.855}, "sites": [["La", "2b", "1/3", "2/3", 0], ["La", "6c", 0.1975, 0.8025, 0.4672], ["Mn", "2a", 0, 0, 0.2804], ["O", "2b", "1/3", "2/3", 0.3459], ["S", "6c", 0.1231, 0.8769, 0.0679], ["S", "6c", 0.4693, 0.5307, 0.7453]], "relaxed_in": "r²SCAN", "starting_structure": "a measured one from the Crystallography Open Database"}, "ground_state": {"method": "r²SCAN", "program": "dft", "energy_above_hull_meV_per_atom": 15, "magnetic_order": "antiferromagnetic"}, "notes_on_the_results": {"notes": ["The zone's boundary is listed only where a wave doubles the cell. The softest mode there has 81% of its kinetic energy on La and 16% on S, and moves the atoms mostly perpendicular to c. La moves furthest.", "The forces are those of its calculated antiferromagnetic order at 0 K.", "The remaining notes are on the crystal's structure and ground state.", "Without a U, the gap in r²SCAN of a compound with moments on an open d shell can be several times too narrow."]}, "run_times": {"this_property": ["r²SCAN single point, 70 runs (spin-polarised): from 39 s (24 atoms, 72 k-points) to 4.2 min (48 atoms, 36 k-points) on 16 vCPUs (AMD EPYC), summing to 2.8 h.", "PBEsol+U single point (24 atoms, 36 k-points, spin-polarised): 37 s on 4 vCPUs (AMD EPYC).", "PBEsol+U single point (24 atoms, 96 k-points, spin-polarised): 24 s on 16 vCPUs (AMD EPYC).", "PBEsol+U relaxation (24 atoms, 36 k-points, spin-polarised, 7 steps): 31 s on 16 vCPUs (AMD EPYC).", "PBEsol+U single point with band energies, 3 runs (24 atoms, 96 k-points, spin-polarised): from 37 s (bands at 15 k-points) to 74 s (bands at 51 k-points) on 16 vCPUs (AMD EPYC), summing to 2.6 min.", "PBEsol+U DFPT permittivity and Born charges with their ground state (24 atoms, 36 k-points, 6×6×6 k-mesh for the field's response in a reduced basis, spin-polarised): 7.0 min on 32 vCPUs (AMD EPYC).", "phonopy, phonon spectrum and thermal properties from given force constants (24 atoms): 4 s on 4 vCPUs (AMD EPYC).", "phonopy, phonon density of states from given force constants (24 atoms): 2 s on 4 vCPUs (AMD EPYC).", "phonopy, phonon dispersion from given force constants (24 atoms): 2 s on 4 vCPUs (AMD EPYC).", "Together these used 49 vCPU-hours."]}}